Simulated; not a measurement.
{"formula": "AgNiF5", "space_group": "C2/c", "property": "orbital make-up of the electronic states", "method": {"name": "r²SCAN+U (U = 2.4 eV on Ni), with Löwdin's projections of the states", "program": "our DFT code", "known_error": "In our tests on eleven compounds of Cr to Ni, VASP's U, which acts on other orbitals than our DFT code's, gave the d states 1 to 9 points more of the valence edge, in one made the lowest empty state another band's, and moved the d states' centre up by up to 0.4 eV and the anion's p down by up to 0.6 in the five where those were compared, while another choice of orbitals often changes a share by 10 to 60% of itself."}, "notes": ["Our DFT code projects the states on free atoms' orbitals, made orthogonal by Löwdin's method, and our own script averages over energy, so counts and shares are approximate.", "A shell's centre is the mean energy of the middle 80% of its filled states, over all its element's atoms, and its marks are the means around their 10% and 90% points. Its count includes its share of the bonds, so a formally empty shell has one too.", "What a shell has below the lowest energy that is counted, as in the 2s bands of N, O and F, is left out, so its count can be short.", "Energies are from the valence-band top, and states are counted down to −12 eV. A shell may have gaps between its marks, so its centre is a mean and needn't be a level. Weight in a distant band can pull a mark far out, and the centre too.", "The U lowers the filled states of the shell that it acts on and raises the empty ones, so these figures depend on its size.", "The shares of the highest filled and the lowest empty state are means over any states that are degenerate with them. Those within 0.3 eV can differ, since a flatter band nearby can outweigh that state.", "The rest of the states lies in shells that aren't named, such as most elements' outer s, or in no orbital, as between the atoms. Most metals' empty p shells aren't projected on, so their neighbours' counts and shares take in part of that weight.", "The remaining notes are on the crystal's structure and ground state.", "A non-collinear magnetic order, of which none was calculated, may be lower.", "In our tests on five chlorides and bromides, the gap in r²SCAN with a U was up to 1.5 eV too narrow. We have tested no fluoride, whose gap may be several eV too narrow.", "r²SCAN+U can choose the wrong magnetic order, or give one to a crystal that really has none."], "values": {"filled_shells": {"Ag 4d": {"electrons_per_atom": 9.0, "centre_eV": -3.6, "lower_mark_eV": -6.2, "upper_mark_eV": -1.3}, "Ni 3d": {"electrons_per_atom": 8.1, "centre_eV": -2.0, "lower_mark_eV": -4.9, "upper_mark_eV": -0.3}, "F 2p": {"electrons_per_atom": 5.6, "centre_eV": -3.11, "lower_mark_eV": -5.6, "upper_mark_eV": -1.1}}, "shares_within_0.3_eV_of_the_valence_band_top_percent": {"Ni 3d": 53, "F 2p": 43, "Ag 4d": 2, "the rest": 1}, "shares_within_0.3_eV_of_the_conduction_band_bottom_percent": {"F 2p": 49, "Ag 4d": 42, "Ni 3d": 6, "the rest": 3}, "shares_of_the_highest_filled_state_percent": {"Ni 3d": 54, "F 2p": 44, "the rest": 1}, "shares_of_the_lowest_empty_state_percent": {"F 2p": 50, "Ag 4d": 46, "Ni 3d": 1, "the rest": 3}}, "structure": {"cell": {"a": 7.083, "b": 7.5, "c": 7.498, "beta": 112.05}, "sites": [["Ag", "4a", 0, 0, 0], ["Ni", "4b", 0, 0.5, 0], ["F", "4e", 0, 0.4412, 0.25], ["F", "8f", 0.0374, 0.2483, 0.9493], ["F", "8f", 0.1996, 0.0503, 0.3827]], "relaxed_in": "r²SCAN+U (U = 2.4 eV on Ni)", "starting_structure": "a calculated one, made by putting other elements into a structure from the Materials Project or the Crystallography Open Database and relaxing it with the learned potential PET-OMat"}, "ground_state": {"method": "r²SCAN+U", "program": "our DFT code", "energy_above_hull_meV_per_atom": 19, "magnetic_order": "antiferromagnetic"}, "run_times": {"this_property": ["Our DFT code, r²SCAN+U single point with density of states (28 atoms, 100 k-points, 576-point k-mesh for the density of states, spin-polarised): 2.2 min on 16 vCPUs (AMD EPYC)."]}}